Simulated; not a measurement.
{"formula": "K2Mg2AsP", "space_group": "P4mm", "property": "point defect", "of": {"defect": "C on P's site"}, "method": {"name": "r²SCAN+rVV10 supercell at one k-point, searched from several starting structures in PBEsol, corrected for its size, and set against HSE06's band edges", "program": "VASP 6.6.1, with our DFT code for the band edges and the permittivity, and pydefect 0.10.1 for the correction", "known_error": "Twenty-four acceptors' levels were 0.26 eV from measured ones on average, and mostly too deep, and localised holes were up to 0.8 eV too deep; formation energies were 0.5 eV off for Schottky and Frenkel pairs, nearly all in halides, and a like calculation of neutral oxygen vacancies was 0.8 eV off."}, "notes": ["Charges from +1 to −1 were calculated, in a supercell of 48 atoms whose images lie 11.8 Å apart. There, at one mean-value k-point, away from Γ, VASP relaxed ten defect structures with PBEsol, and then, with r²SCAN+rVV10, the best at each charge that the defect held. A relaxation stops, often at its first step in the second functional, once it is predicted to gain under 4 meV more in the first or 8 meV in the second, and that gain is counted. One that runs out of steps may have up to 50 meV left. The size correction (after Kumagai and Oba) uses a static permittivity of 8.2 to 11.2 by axis.", "Each charge's spin was chosen at a k-point that splits degenerate levels, and in PBEsol unless another came close there, so a higher one may be the true one. Only the nearest neighbours are listed, so longer bonds may be left out.", "The remaining notes are on the crystal's structure and ground state.", "The gap in r²SCAN+rVV10 is typically 20 to 30% too narrow, by our tests."], "caution": "Some of these results are doubtful; see the notes after them.", "structure": {"cell": {"a": 4.481, "c": 7.607}, "sites": [["K", "1a", 0, 0, 0], ["K", "1b", 0.5, 0.5, 0.2791], ["Mg", "2c", 0.5, 0, 0.645], ["As", "1a", 0, 0, 0.4495], ["P", "1b", 0.5, 0.5, 0.8278]], "relaxed_in": "r²SCAN+rVV10", "starting_structure": "a calculated one from the Open Quantum Materials Database"}, "values": {"host_band_gap_eV": 2.27, "stable_charges": [1, 0, -1], "transition_levels": [{"charges": "+1/0", "above_valence_band_eV": null, "below_conduction_band_eV": null}, {"charges": "0/-1", "above_valence_band_eV": 1.2, "below_conduction_band_eV": 1.07, "kind": "hole localised at the defect"}], "formation_energy_with_fermi_level_at_valence_band_top_eV": {"+1": 2.14, "0": 2.35, "-1": 3.55}, "formation_energy_with_fermi_level_in_mid_gap_eV": 2.35, "growth_for_these_energies": {"favours_the_defect": "most", "chemical_potentials_from_elements_at_0_K_eV": {"C": -0.05, "P": -2.45}, "in_equilibrium_with": ["elemental K", "elemental Mg", "solid KMgP from the Materials Project", "solid KC₈ from the Materials Project"]}, "unpaired_electrons": {"+1": 2, "0": 1, "-1": 0}}, "ground_state": {"method": "r²SCAN+rVV10", "program": "our DFT code", "energy_above_hull_meV_per_atom": 2, "magnetic_order": "none"}, "notes_on_the_results": {"notes": ["Aligned by the mean electrostatic potential, HSE06's valence-band top lies 0.25 eV below r²SCAN+rVV10's, and its conduction-band bottom level with r²SCAN+rVV10's, whose gap is 2.02 eV with the supercell's settings. Unless it is said below, a deep level stays put while those edges move, so its depth changes by that edge's shift.", "The level (+1/0) isn't settled, since if the localised hole comes out too deep, it comes out too near the valence band. The crossing (+1/−1) doesn't depend on that, and lies 0.71 eV above the valence-band top. At the level (0/−1) the hole is localised on a single C (one with 4 Mg neighbours). Its energy is taken from the orbital that it empties, in the distorted cell with that orbital filled, since r²SCAN would spread it out, and moves with the valence-band top from r²SCAN to HSE06. In our tests holes that spread this far over their neighbours came out 0.2 to 0.3 eV too deep in a cell of the usual size.", "At a charge of −1, it has 4 Mg at 2.22 Å and 4 K at 3.60 Å, where P had 4 Mg at 2.64 Å and 5 K at 3.43 Å (of which 1 K is now 3.85 Å away), and lies 0.5 Å off the site. At a charge of +1, with two unpaired electrons and 63% of the atoms' spin on one C, it has 4 Mg at 2.29 Å, where P had 4 Mg at 2.64 Å and 5 K at 3.43 Å (of which 5 K are now 3.81 to 4.19 Å away), and lies 0.7 Å off the site. At a charge of 0 the defect has the localised hole. 50% of its orbital is on one C. The C's 4 bonds to Mg, of 2.22 Å, lengthen by 0.05 Å.", "These energies put the crystal 2 meV per atom above its competing phases of other formulas, which is within the functional's error, so it is taken as level with them, which narrows the chemical potentials' range or fixes them.", "The following capture's numbers are only for information, and aren't settled, since the carrier is loosely trapped, and in GaN such a one's emission came out 0.8 eV too low. At a charge of 0 the defect can capture an electron from the conduction-band bottom, which frees 1.07 eV. The atoms then move, by 1.2 amu^½ Å in mass-weighted distance, and give 0.29 eV to phonons, so the emission peaks at 0.77 eV. Of that relaxation, 0.13 eV is the correction for the cell's size, mostly for the ions' polarisation beyond it. The motion and its forces are only those within the cell. By the forces that set off that motion, the phonons' mean energy is 37 meV, and so the Huang–Rhys factor is 8.0. That makes the band 0.25 eV wide at half its height in the cold, and 0.31 eV at 300 K. The two states' parabolas cross 0.51 eV up, which is the classical barrier to capture without light. Any error in HSE06's gap passes into these energies.", "These numbers aren't settled, and are only for information. Counted from the valence-band top, the runs put the level (+1/0) at 0.21 eV."]}, "run_times": {"this_property": ["Our DFT code, r²SCAN single point, 2 runs (6 atoms): 7 s (75 k-points) and 12 s (294 k-points) on 4 vCPUs (Intel Xeon).", "Our DFT code, r²SCAN single point with band energies, 3 runs (6 atoms): from 5 s (128 k-points, bands at 4 k-points) to 18 s (75 k-points, bands at 64 k-points) on 4 vCPUs, summing to 29 s.", "Our DFT code, HSE06 single point with band energies (6 atoms, 75 k-points, bands at 2 k-points): 14 s on 16 vCPUs (AMD EPYC).", "Our DFT code, r²SCAN DFPT Γ-point phonons, permittivity and Born charges with their ground state (6 atoms, 100 k-points, further k-points of its own for the field's response): 39 s on 4 vCPUs (AMD EPYC).", "pydefect, finite-size charge corrections, 15 runs: 2 to 3 s each on 4 vCPUs (AMD EPYC), summing to 31 s.", "Its runs, timed or not, include those on the perfect crystal, and any on an element, but not those behind its hull of competing phases."]}}